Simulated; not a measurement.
{"step": "Rh(EtCp)(cod)* + O* → Rh(cyclo[C(CHCH3)CHCHCHCH])(cod)* + OH*", "covered_by": "O*, 14 in the cell, or 7.9 a nm²", "abbreviations": {"EtCp": "ethylcyclopentadienyl, C7H9", "cod": "1,5-cyclooctadiene, C8H12"}, "face": "Rh(211)", "about": "Part of a network of reactions for the thermal atomic layer deposition of Rh on itself. The slab was cut from the crystal at rev-vdW-DF2's lattice (a = 3.811 Å), and is 8.4 Å thick, with its lowest 50% of atoms held. It has (111) terraces three atoms wide, between (100) steps. In rev-vdW-DF2's tests of this slab with Cl, CO and an adatom, a finer k-mesh than the energies' moved an energy of adsorption by up to 0.02 eV (1.3%), a wider cell (where the site was the same) by 0.006 eV (0.4%), and more held layers by 0.03 eV (1.7%), where the percentages are of those energies' mean size. The clean slab has no moment in rev-vdW-DF2, but r²SCAN+rVV10 has a magnetic state that is 2 meV an atom lower, which isn't used.", "method": "Plane-wave PAW DFT in our DFT code. rev-vdW-DF2 made the structures and vibrations, from starts that learned potentials proposed, and r²SCAN+rVV10, optB88-vdW and RPBE are single points on those structures. optB88-vdW is close kin to rev-vdW-DF2, so their agreement shows little. RPBE has no dispersion, so it binds large fragments too weakly, to the slab and to each other. A star marks what is adsorbed. Energies are electronic, with no zero-point energy unless they say so. PET-MAD ran with D3 dispersion. The slab is Rh120, with its lowest 60 atoms held, in a cell of 1.78 nm² by 30 Å, with a dipole correction. Its k-mesh is 2×2 shifted for structures and 2×2 shifted for energies, which are extrapolated from a Gaussian smearing of 0.2 eV. Each energy had a search for lower electronic states. rev-vdW-DF2's also tested for a magnet, and the other methods have spin only where it found one. In a bond or a structure the slab's atoms are marked (s) and the layer's (l), and z is from the slab's highest atom under the layer alone. Atoms count as bonded within 1.22 times the sum of their covalent radii plus 0.1 Å, and hollows of different stacking aren't told apart. Wavenumbers are with the slab held still, so by the reduced mass the stretch of a bond to one of its atoms is too low, by up to about half where that atom is much the lighter. The layer is held still too, so the stretch of a heavy atom's bond to one of its light atoms can be several times too low. The layer's copies are spectators, and whatever the equation names is added to them. Every structure has that same count, which stay whole on the slab but are arranged anew, and its energy is taken against the layer alone, as its own search arranged it, which needn't be the lowest way. What is added can squeeze the spectators into the rest of a small cell, which can cost more than on a wide face at this coverage. Only a metal atom that is added, bare or in a complex, may bond to spectators, and not if one of its ligands is their like. Any other bond to one counts as another species, and so as another step. Whether such a layer would form, or last at a process's temperature, isn't tested here. Each reactant and product is at its lowest found, in a cell of its own with the whole layer. But Rh(EtCp)(cod)* was sought by landing the free molecule, so a lower form may lie behind a barrier. A path may pass through such a form, and the values still count from the given one.", "the_layer_alone_in_rev-vdW-DF2": {"copies_by_their_bonds": {"O to 3 Rh": 13, "O to 2 Rh": 1}}, "search": "The learned potential PET-MAD began 18 scans and 40 guesses with the bonds half made, tried tops in 64 further arrangements of the spectators, and refined the lowest. A further search put DFT's top on the clean face among the spectators. DFT tried only the lowest few paths, and a lower one may exist. Moves between sites, of the spectators too, are taken to be faster than the step.", "known_errors": ["Against 15 barriers of small molecules on Ru, Rh, Ir and NiAl, derived from measurements (three are those of functionals that match molecular beams, one of them RPBE), the mean absolute error was 0.41 eV (46% of the mean size) in rev-vdW-DF2, 0.50 (55%) in r²SCAN+rVV10, 0.35 (39%) in optB88-vdW and 0.16 (18%) in RPBE. On average rev-vdW-DF2 put the 7 from the gas 0.56 eV (77%) too low, the 5 splittings on the surface 0.29 eV (31%) too low and the 3 recombinations 0.28 eV (22%) too high. In rev-vdW-DF2, 29 differences between them of over 0.2 eV (0.87 on average) were 58% off, and 86% had the right sign. So rev-vdW-DF2 missed our pass mark (0.2 eV and 25%, with differences under 50% off and 85% right in sign). RPBE met it. Trends between faces are barely tested. No measured case had a halogen, a precursor or a large ligand, or was on Mo or a silicide.", "In all 26 whole reactions that were checked against tabulated enthalpies (of metal halides, carbonyls and RuO₄), all four methods put the way from the gaseous precursor to the film too far uphill, by a mean 1.6 to 1.9 eV a molecule (47% to 57% of the mean size). Their spread doesn't show this error, and how it's shared among the steps is unknown.", "That check is of clean faces. Among spectators only two values were checked, water's binding among O on Ru and CO's barrier to burning among O on Rh (with 0.44 of a layer, against the measured 0.5), and the mean absolute error was 0.18 eV (20% of the mean size) in rev-vdW-DF2, 0.33 (37%) in r²SCAN+rVV10, 0.18 (21%) in optB88-vdW and 0.27 (30%) in RPBE. These are too few for a pass.", "A lower arrangement may exist. A fragment that is no step's reactant has seldom had such a start.", "Of 161 random states and tops on covered faces, a search twice as long from another seed found one lower by over 0.1 eV for 29 (18%), by 1.12 eV at most, and only a higher one for 25. It found one for 1 of the 2 that had none.", "In 14 random cases with no spin in the narrower cells, VASP's r²SCAN+rVV10 gave the saddles' heights over their two ends within 0.008 eV of this program's on average (1.0% of their mean size), and 0.04 eV at worst."], "outcome": "The top is a saddle that was converged on DFT's forces, with a negative curvature along its mode. DFT relaxations from its two sides gave the structures before and after it. Those could stop at 0.05 eV/Å, so either may be a shelf and no true minimum.", "top_above_the_reactants_eV": {"covered": {"rev-vdW-DF2": 1.39, "r²SCAN+rVV10": 1.17, "optB88-vdW": 1.48, "RPBE": 2.58, "range": "1.41 eV, 85% of their mean size (0.31 eV without RPBE)"}, "clean": {"rev-vdW-DF2": 1.41, "r²SCAN+rVV10": 1.42, "optB88-vdW": 1.48, "RPBE": 1.8}}, "rise_of_the_top_from_the_clean_face_eV": {"rev-vdW-DF2": 2.55, "r²SCAN+rVV10": 2.59, "optB88-vdW": 2.17, "RPBE": 1.72, "range": "0.87 eV, 39% of their mean size (0.42 eV without RPBE)", "signs": "agree"}, "rates": {"about": "By transition-state theory, at kT/h over the highest in free energy of the top and the two sides, with no tunnelling, diffusion or count of equivalent paths. Where two fragments meet, a constant is per site, and is to be multiplied by both coverages. The adsorbate's atoms vibrate harmonically on a rigid slab, with imaginary modes and those under 50 cm⁻¹ raised to that, which understates the entropy of what is loosely bound. They leave out the layer's own vibrations and the entropy of its arrangements. The products apart have no energy here, so no rise to them is counted.", "°C": [200, 300, 400], "forward": {"rev-vdW-DF2_zero_point_change_to_the_top_eV": -0.15, "rev-vdW-DF2_prefactor_over_the_top_at_300_°C_per_s": "6.7e+11", "log10_rate_constant_per_s": {"rev-vdW-DF2": [-1.3, 1.0, 2.6], "r²SCAN+rVV10": [1.0, 2.9, 4.3], "optB88-vdW": [-2.4, 0.1, 1.9], "RPBE": [-14.1, -9.6, -6.3], "range": [15.1, 12.5, 10.6], "range_without_RPBE": [3.4, 2.8, 2.4]}}}, "in_rev-vdW-DF2": {"apart": {"Rh(EtCp)(cod)*": "C to 1 Rh", "O*": "O to 3 Rh"}, "along_the_path": {"before": {"eV_against_the_top_on_the_structures_mesh": -0.87, "parting_C6–H7_Å": 1.1, "forming_H7–O38_Å": 2.94, "bonded": "Rh to 3 Rh; C to 1 Rh (×4); O to 3 Rh"}, "top": {"eV_against_the_top_on_the_structures_mesh": 0.0, "parting_C6–H7_Å": 1.31, "forming_H7–O38_Å": 1.29, "bonded": "Rh to 3 Rh; C to 1 Rh (×3); O to 2 Rh"}, "after": {"eV_against_the_top_on_the_structures_mesh": -0.44, "parting_C6–H7_Å": 2.08, "forming_H7–O38_Å": 0.98, "bonded": "Rh to 3 Rh; C to 1 Rh (×3); O to 2 Rh"}}, "at_the_top": {"bonds_to_the_slab_Å": {"Rh1–Rh(s)": [2.72, 2.75, 2.81], "C10–Rh(s)": [2.27], "C12–Rh(s)": [2.15], "C14–Rh(s)": [2.27], "O38–Rh(s)": [1.95, 1.97]}, "own_bonds_Å": {"C2–C6": 1.52, "C6–H7": 1.31, "C6–C9": 1.42, "C9–C10": 1.45, "C10–C12": 1.48, "C12–C14": 1.43, "Rh1–C16": 2.23, "C9–C16": 1.46, "C14–C16": 1.46, "Rh1–C18": 2.2, "Rh1–C20": 2.19, "C18–C20": 1.41, "C20–C22": 1.51, "C22–C25": 1.54, "Rh1–C28": 2.2, "C25–C28": 1.52, "Rh1–C30": 2.2, "C28–C30": 1.4, "C30–C32": 1.5, "C18–C35": 1.51, "C32–C35": 1.53}, "bader_charge_e": 0.07, "bader_charges_e": {"Rh1": 0.4, "C2": 0.03, "C6": -0.1, "C9": -0.01, "C10": -0.1, "C12": -0.08, "C14": -0.08, "C16": -0.08, "C18": -0.08, "C20": -0.07, "C22": 0.05, "C25": 0.05, "C28": -0.07, "C30": -0.06, "C32": 0.03, "C35": 0.04, "O38": -0.82}, "work_function_eV": {"the_layer_alone": 5.82, "with_it": 4.64}, "wavenumbers_cm-1": "1134i 53 67 75 81 93 109 120 130 141 155 161 179 191 208 224 240 252 289 298 310 320 344 354 402 442 444 456 476 489 546 565 619 648 667 676 691 762 780 790 799 810 826 834 842 853 858 861 879 887 907 957 964 966 974 983 989 999 1011 1042 1048 1052 1061 1083 1143 1161 1167 1185 1198 1215 1217 1232 1243 1270 1275 1283 1291 1303 1319 1342 1350 1351 1356 1364 1372 1374 1423 1429 1433 1446 1455 1464 1476 1499 2754 2876 2907 2910 2935 2947 2953 2961 2990 3001 3011 3029 3031 3044 3057 3062 3094 3100 3102 3114", "to_the_nearest_spectators_Å": ["H5–O(l) 2.23", "H19–O(l) 2.27", "H31–O(l) 2.35"], "structure_Å": "Rh1 0.00 0.00 1.77; C2 3.11 3.86 3.14; H3 2.64 4.78 3.52; H4 4.02 3.68 3.73; H5 3.42 4.06 2.11; C6 2.14 2.70 3.25; H7 1.25 2.99 2.34; H8 1.64 2.60 4.22; C9 2.40 1.46 2.59; C10 3.12 1.33 1.34; H11 3.85 2.08 1.02; C12 3.39 -0.11 1.17; H13 4.36 -0.49 0.83; C14 2.57 -0.82 2.11; H15 2.72 -1.86 2.40; C16 1.88 0.15 2.95; H17 1.63 -0.08 3.99; C18 -1.87 1.03 2.30; H19 -2.02 1.78 1.52; C20 -0.90 1.31 3.27; H21 -0.40 2.28 3.16; C22 -0.87 0.72 4.65; H23 0.07 1.03 5.14; H24 -1.68 1.16 5.26; C25 -0.97 -0.82 4.65; H26 -0.41 -1.23 5.50; H27 -2.01 -1.13 4.80; C28 -0.45 -1.44 3.36; H29 0.44 -2.08 3.45; C30 -1.29 -1.72 2.26; H31 -0.99 -2.54 1.62; C32 -2.74 -1.35 2.19; H33 -3.04 -1.51 1.13; H34 -3.34 -2.07 2.79; C35 -3.04 0.10 2.56; H36 -3.91 0.45 1.96; H37 -3.35 0.19 3.61; O38 0.59 2.92 1.23; Rh(s) -0.75 -0.15 -0.94; Rh(s) 1.33 1.60 -0.03; Rh(s) 1.81 -0.99 -0.02; Rh(s) 0.67 4.23 -0.21; O(l) 3.79 4.67 0.00; O(l) -2.67 3.32 -0.02; O(l) -1.19 -4.23 -0.01"}}, "notes": ["Rh(EtCp)(cod)* is bound differently on the clean face (Rh to 5 Rh; C to 1 Rh (×5)), so the two faces' values are of unlike states.", "Some of the clean face's values are from a cell of another width."], "doubts": ["Some of these results are doubtful; see the notes after them."], "notes_on_the_results": {"doubts": ["Rh(EtCp)(cod)* on the clean face has a ring that lies on the slab, and holds its Rh by only one carbon, so it's well on the way to splitting.", "In rev-vdW-DF2 1 of 5 starts of Rh(EtCp)(cod)* on the clean face didn't stay as they were. The lowest of those became Rh(cod)* + (EtCp)*, 1.08 eV below the given state, which may be short-lived."]}, "run_times": ["a search for a fragment's layers with the learned potential PET-MAD (160 atoms): 5,590 s on 16 vCPUs (Intel Xeon).", "anneals by molecular dynamics, and relaxations with a learned potential, and not DFT (134 atoms): 45 s on one shared H100.", "relaxations with a learned potential, and not DFT (134 atoms): 1 s on one shared H100.", "rev-vdW-DF2 relaxation of a slab in our DFT code, 5 runs (134 atoms): 206 to 1,100 s each on 16 vCPUs (AMD EPYC, Intel Xeon).", "rev-vdW-DF2 single point on a slab in our DFT code, with a search for lower electronic states, 4 runs (134 to 172 atoms): 123 to 1,123 s each on 16 vCPUs (AMD EPYC, Intel Xeon).", "a search for a fragment's poses with the learned potential PET-MAD (157 atoms): 3,440 s on 16 vCPUs (AMD EPYC).", "a search for a step's saddles with the learned potential PET-MAD, 3 runs (158 to 172 atoms): 1,073 to 3,392 s each on 16 vCPUs (Intel Xeon).", "a search for a fragment's poses among spectators with the learned potential PET-MAD (171 atoms): 2,919 s on 16 vCPUs (AMD EPYC).", "rev-vdW-DF2 search for a saddle and its ends in our DFT code, with the learned potential PET-MAD choosing the steps, 2 runs (172 atoms): 7,902 to 9,494 s each on 16 vCPUs (Intel Xeon).", "r²SCAN+rVV10 single point on a slab in our DFT code, with a search for lower electronic states, 2 runs (134 to 172 atoms): 679 to 1,343 s each on 16 vCPUs (Intel Xeon).", "optB88-vdW single point on a slab in our DFT code, with a search for lower electronic states, 2 runs (134 to 172 atoms): 127 to 192 s each on 16 vCPUs (AMD EPYC, Intel Xeon).", "RPBE single point on a slab in our DFT code, with a search for lower electronic states, 2 runs (134 to 172 atoms): 86 to 133 s each on 16 vCPUs (AMD EPYC).", "rev-vdW-DF2 force constants of an adsorbate by finite differences in our DFT code, 7 runs (172 atoms): 1,958 to 3,342 s each on 16 vCPUs (AMD EPYC, Intel Xeon)."]}